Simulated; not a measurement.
{"formula": "Rb3BO3", "space_group": "P2_1/c", "property": "spin–orbit splittings at the band edges", "method": {"name": "r²SCAN with spin–orbit coupling", "program": "dft", "known_error": "In our tests on 11 semiconductors with no atom heavier than tellurium, r²SCAN's split-off energies were typically 5% under the measured ones (in Carrier and Wei, arXiv:cond-mat/0403409), while its gaps are usually too narrow, and its spin splittings have had only one test against measurement (Sakano et al., arXiv:1205.3005)."}, "notes": ["The bands, and so the gap, were made self-consistent with spin–orbit coupling, with no atom moved.", "The crystal has an inversion, which with time reversal keeps every level twofold, so no band's spins are split.", "Coordinates of k are in the reciprocal axes of the conventional cell.", "The remaining notes are on the crystal's structure and ground state.", "The gap in r²SCAN is typically 20 to 30% too narrow, by our tests."], "structure": {"cell": {"a": 6.726, "b": 9.437, "c": 10.744, "beta": 127.91}, "sites": [["Rb", "4e", 0.1517, 0.2202, 0.3013], ["Rb", "4e", 0.2708, 0.6046, 0.065], ["Rb", "4e", 0.2909, 0.0027, 0.0456], ["B", "4e", 0.4118, 0.681, 0.8379], ["O", "4e", 0.2478, 0.5656, 0.7788], ["O", "4e", 0.3687, 0.7038, 0.3993], ["O", "4e", 0.3807, 0.1819, 0.6624]], "relaxed_in": "r²SCAN", "starting_structure": "a guess, made by putting other elements into another crystal's structure, and relaxing or resizing it with learned potentials"}, "values": {"r²SCAN_gap_without_the_coupling_eV": 3.21, "r²SCAN_gap_with_the_coupling_eV": 3.21, "valence_top_at": "zone-boundary point k = (0.5, 0, 0)", "conduction_bottom_at": "Γ", "valence_spin_splitting_meV": 0, "valence_spin_splitting_coefficient_α_eV_Å": 0, "conduction_spin_splitting_meV": 0, "conduction_spin_splitting_coefficient_α_eV_Å": 0}, "ground_state": {"method": "r²SCAN", "program": "dft", "energy_above_hull_meV_per_atom": 0, "magnetic_order": "none"}, "notes_on_the_results": {"notes": ["Without the coupling, neither edge is a threefold level that lies clear of the other bands, so no split-off energy is given."]}, "run_times": {"this_property": ["r²SCAN+SOC single point with band energies (28 atoms, 24 k-points, with a search for the band edges over many further k-points): 32 s on 16 vCPUs (Intel Xeon)."]}}